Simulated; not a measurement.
{"formula": "C26H34N8NiO6S2", "space_group": "P-1", "property": "relaxed structure and formation energy", "method": {"name": "r²SCAN+rVV10", "program": "dft", "known_error": "On molecular and organic crystals with hydrogen in our tests, none with a Hubbard U, it put 14 formation energies 0.1 eV per atom below their measured enthalpies, and made volumes 5% too small, on average. Its competing phases and elements may have used any of our builds. Put on one zero, their energies agreed within 0.13 meV per atom in nine of ten, but about one magnetic run in fifty ended in another state."}, "notes": ["The hull is built from a list of measured and predicted phases of these elements, in the same method. Most of those were relaxed by a learned potential and then loosely by DFT, which in a few left the potential's cell as it was.", "In our tests the cohesive energies of 22 transition metals missed by 0.4 eV per atom on average, and a compound carries its elements' errors in proportion.", "The formation energy leaves out zero-point energy, which matters with so much hydrogen, and in our tests those of compounds rich in N–H bonds lay 0.06 to 0.19 eV per atom below their measured enthalpies.", "The cohesive energy is relative to free atoms, and not to free molecules.", "An organic compound can lie far above the hull and still keep, since its bonds change only over high barriers.", "The groups are judged by their atoms' distances, and leave out bonds to metals.", "A label such as N1 counts that element's sites, in the structure's order.", "The formation energy is relative to N₂ molecules, H₂ molecules, ferromagnetic fcc Ni, graphite, O₂ molecules and orthorhombic S₈.", "Our list of phases has no other structure of this formula, so none was compared.", "Without a U, the gap in r²SCAN+rVV10 of a compound with moments on an open d shell can be several times too narrow.", "r²SCAN+rVV10 can choose the wrong magnetic order, or give one to a crystal that really has none."], "caution": "Some of these results are doubtful; see the notes after them.", "values": {"formation_energy_eV_per_atom": -0.144, "energy_above_hull_meV_per_atom": 272, "cohesive_energy_eV_per_atom": 4.64, "band_gap_eV": 1.57, "gap_is_direct": false, "least_direct_gap_eV": 1.61, "density_g_per_cm3": 1.56, "volume_Å3_per_atom": 9.38, "magnetic_order": "ferromagnetic", "kind_of_order_is_decided_in_this_method": false, "net_moment_μB_per_formula_unit": 2.0, "covalent_groups_of_non_metals_per_formula_unit": {"C12H17N3O3": 2, "CNS": 2}, "dimensions_of_bonding": 0, "is_polar": false, "nearest_neighbours_Å": {"N–H": 1.06, "H–C": 1.08, "N–C": 1.18, "N–O": 1.24, "C–O": 1.29, "C–C": 1.37, "C–S": 1.63, "N–Ni": 2.05}, "neighbours": {"N1": "1 H at 1.06 Å and 3 C (2 at 1.49 and 1 at 1.50 Å)", "N2": "1 C at 1.18 Å and 1 Ni at 2.07 Å (C–N–Ni 150°)", "N3": "2 C at 1.28 and 1.47 Å (116° apart) and 1 Ni at 2.05 Å", "N4": "2 O at 1.24 Å (122° apart) and 1 C at 1.42 Å", "H1, H2, H3, H4, H6, H7, H8, H9, H10, H11, H12, H13, H14, H15, H16 and H17": "1 C at 1.08 to 1.10 Å", "H5": "1 N at 1.06 Å, facing 1 O at 1.61 Å (N–H···O 172°)", "Ni": "4 N (2 at 2.05 and 2 at 2.07 Å) and 2 O at 2.06 Å [NiN₄O₂ octahedron]", "C1 and C9": "2 H at 1.09 Å (108 to 110° apart), 1 N at 1.47 to 1.50 Å and 1 C at 1.51 to 1.53 Å (N–C–C 112 to 115°)", "C2 and C10": "3 H at 1.09 Å and 1 N at 1.49 Å", "C3, C6 and C13": "1 H at 1.08 Å and 2 C at 1.37 to 1.42 Å (C–C–C 119 to 122°)", "C4": "1 O at 1.29 Å and 2 C at 1.42 and 1.44 Å", "C5": "1 N at 1.18 Å and 1 S at 1.63 Å (N–C–S 179°)", "C7": "2 H at 1.09 and 1.10 Å (106° apart) and 2 C at 1.51 and 1.53 Å (C–C–C 115°)", "C8": "3 C (1 at 1.39, 1 at 1.44 and 1 at 1.45 Å)", "C11": "2 C at 1.39 and 1.40 Å and 1 N at 1.42 Å", "C12": "1 H at 1.10 Å, 1 N at 1.28 Å and 1 C at 1.45 Å (N–C–C 126°)", "O1": "1 C at 1.29 Å and 1 Ni at 2.06 Å (C–O–Ni 121°)", "O2 and O3": "1 N at 1.24 Å", "S": "1 C at 1.63 Å"}, "lowest_mixture_of_other_formulas": [{"formula": "NH3·H2O", "space_group": "Pbca", "share_of_atoms": 0.364, "formation_energy_eV_per_atom": -0.675}, {"formula": "C", "share_of_atoms": 0.325}, {"formula": "(NH4)2S", "space_group": "Fm-3m", "share_of_atoms": 0.143, "formation_energy_eV_per_atom": -0.377, "structure_is_from": "OQMD"}, {"formula": "NH4CH2O2N", "space_group": "Ibam", "share_of_atoms": 0.143, "formation_energy_eV_per_atom": -0.731, "structure_is_from": "the Materials Project"}, {"formula": "NiS", "space_group": "P6_3/mmc", "share_of_atoms": 0.026, "formation_energy_eV_per_atom": -0.506}], "energy_above_that_mixture_meV_per_atom": 272}, "structure": {"cell": {"a": 7.095, "b": 9.708, "c": 11.229, "alpha": 96.5, "beta": 106.57, "gamma": 98.95}, "sites": [["N", "2i", 0.1095, 0.3685, 0.2178], ["N", "2i", 0.1622, 0.1623, 0.9435], ["N", "2i", 0.2359, 0.897, 0.0278], ["N", "2i", 0.3722, 0.775, 0.5552], ["H", "2i", 0.0443, 0.6369, 0.647], ["H", "2i", 0.0206, 0.6417, 0.9742], ["H", "2i", 0.0492, 0.4924, 0.8772], ["H", "2i", 0.087, 0.5338, 0.3482], ["H", "2i", 0.1063, 0.2583, 0.2106], ["H", "2i", 0.0993, 0.1455, 0.4136], ["H", "2i", 0.2238, 0.4068, 0.4152], ["H", "2i", 0.2092, 1.003, 0.5793], ["H", "2i", 0.2203, 0.8835, 0.8392], ["H", "2i", 0.3026, 0.6477, 0.8115], ["H", "2i", 0.3096, 0.5457, 0.2031], ["H", "2i", 0.3179, 0.381, 0.1173], ["H", "2i", 0.3692, 0.6446, 0.973], ["H", "2i", 0.4252, 0.4181, 0.2849], ["H", "2i", 0.4301, 0.7477, 0.3335], ["H", "2i", 0.4449, 0.8065, 0.1443], ["H", "2i", 0.4611, 0.8834, 0.9402], ["Ni", "1a", 0, 0, 0], ["C", "2i", 0.0572, 0.6066, 0.8892], ["C", "2i", 0.0926, 0.4217, 0.3429], ["C", "2i", 0.1674, 0.0561, 0.3952], ["C", "2i", 0.1859, 0.0223, 0.2732], ["C", "2i", 0.1925, 0.2225, 0.8632], ["C", "2i", 0.2271, 0.9766, 0.4874], ["C", "2i", 0.265, 0.6813, 0.8964], ["C", "2i", 0.2844, 0.9075, 0.252], ["C", "2i", 0.3008, 0.843, 0.9214], ["C", "2i", 0.3055, 0.4334, 0.2049], ["C", "2i", 0.3137, 0.8609, 0.4621], ["C", "2i", 0.3263, 0.8683, 0.1355], ["C", "2i", 0.349, 0.8307, 0.3474], ["O", "2i", 0.1203, 0.0941, 0.186], ["O", "2i", 0.3403, 0.8021, 0.6574], ["O", "2i", 0.4514, 0.6744, 0.531], ["S", "2i", 0.2367, 0.3072, 0.7541]], "relaxed_in": "r²SCAN+rVV10", "before_relaxation": {"source": "a measured one from the Crystallography Open Database", "space_group": "P-1", "cell": {"a": 7.247, "b": 10.045, "c": 11.324, "alpha": 96.67, "beta": 105.8, "gamma": 98.43}, "sites": [["N", "2i", 0.114, 0.3593, 0.2191], ["N", "2i", 0.1591, 0.1567, 0.9368], ["N", "2i", 0.2294, 0.8969, 0.0236], ["N", "2i", 0.3681, 0.7771, 0.5441], ["H", "2i", 0.0219, 0.6424, 0.6457], ["H", "2i", 0.0253, 0.6464, 0.9633], ["H", "2i", 0.0479, 0.5193, 0.8784], ["H", "2i", 0.0837, 0.504, 0.3502], ["H", "2i", 0.096, 0.2687, 0.221], ["H", "2i", 0.1143, 0.1263, 0.4077], ["H", "2i", 0.2057, 0.3985, 0.4082], ["H", "2i", 0.2062, 0.9929, 0.555], ["H", "2i", 0.2223, 0.8742, 0.8429], ["H", "2i", 0.2756, 0.6565, 0.814], ["H", "2i", 0.3065, 0.5192, 0.2067], ["H", "2i", 0.3223, 0.3816, 0.1325], ["H", "2i", 0.3439, 0.6549, 0.9571], ["H", "2i", 0.4069, 0.4118, 0.2779], ["H", "2i", 0.4117, 0.7643, 0.3234], ["H", "2i", 0.4208, 0.8227, 0.1299], ["H", "2i", 0.4296, 0.8743, 0.9327], ["Ni", "1a", 0, 0, 0], ["C", "2i", 0.0501, 0.6168, 0.8854], ["C", "2i", 0.0935, 0.4094, 0.3442], ["C", "2i", 0.1676, 0.0507, 0.3887], ["C", "2i", 0.1866, 0.0192, 0.2674], ["C", "2i", 0.1984, 0.226, 0.8659], ["C", "2i", 0.2256, 0.9727, 0.4775], ["C", "2i", 0.2509, 0.6861, 0.892], ["C", "2i", 0.2863, 0.911, 0.2479], ["C", "2i", 0.291, 0.8412, 0.9166], ["C", "2i", 0.3041, 0.4236, 0.2081], ["C", "2i", 0.3133, 0.8634, 0.4528], ["C", "2i", 0.3209, 0.8716, 0.1287], ["C", "2i", 0.3473, 0.8351, 0.3384], ["O", "2i", 0.124, 0.0919, 0.1826], ["O", "2i", 0.3372, 0.8038, 0.6458], ["O", "2i", 0.4442, 0.6814, 0.5199], ["S", "2i", 0.2509, 0.3188, 0.7723]]}}, "measured": ["Measured at 298 K: a = 7.247 Å, b = 10.045 Å, c = 11.324 Å, α = 96.67°, β = 105.80° and γ = 98.43° (Li, Zeitschrift für Kristallographie - New Crystal Structures 222, 255, 2007; COD 8102141). The relaxed volume is 6.7% smaller. In the measured cell, the relaxed fractional coordinates put every atom but H within 0.22 Å of its measured place, and every H within 0.31 Å. A measured place of H is often rough, above all where it was found with X-rays, which hardly see H and put it too near the atom that it is bonded to."], "notes_on_the_results": {"notes": ["DFT reaches this structure both by itself and after a learned potential has taken the relaxation's first steps. No distortion of lower symmetry was looked for, except any that an order of spins or orbitals brings, so the crystal may be unstable against one.", "Another state ties with parallel spins, which are shown by convention.", "Its volume ends 7% smaller than in the measured structure from which it began. The calculation leaves out thermal and zero-point expansion.", "The strongest bonds, judged by their lengths, form separate NiC₂₆O₆N₈H₃₄S₂ groups, and the shortest contact between those is H–H at 2.20 Å. Between atoms other than H it is C–O at 3.04 Å.", "The magnetic order is undecided, since the lowest states are too close to rank with confidence. The spins lie 7.1 Å or more apart and hardly couple, so they would be paramagnetic at all but the lowest temperatures.", "The band gap runs from the top of the valence bands at the zone-boundary point k = (0, 0.5, 0) in the majority spin to the bottom of the conduction bands at Γ in the other. The least direct gap within one spin lies at the zone-boundary point k = (0.5, −0.5, 0). Here k is in the reciprocal axes of the conventional cell."]}, "run_times": {"relaxation_and_ground_state": ["The learned potential PET-OMat, first guess at the structure, which DFT may not use (77 atoms): 56 s on 4 vCPUs (AMD EPYC).", "r²SCAN+rVV10 single point, 18 runs: from 9 s (77 atoms, 12 k-points, light settings) to 56 s (77 atoms, 72 k-points, spin-polarised) on 16 vCPUs, summing to 5.8 min.", "r²SCAN+rVV10 relaxation, 6 runs (spin-polarised): from 35 s (77 atoms, 60 k-points, 2 steps) to 1.9 min (154 atoms, 36 k-points, 2 steps) on 16 vCPUs, summing to 6.5 min.", "r²SCAN+rVV10 single point with band energies, 2 runs (77 atoms, 72 k-points, spin-polarised): 66 s (bands at 87 k-points) and 2.1 min (bands at 59 k-points) on 16 vCPUs.", "Together these used 4.2 vCPU-hours."]}}